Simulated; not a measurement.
{"formula": "Ni5IrPt6", "space_group": "Immm", "property": "magnetocrystalline anisotropy and orbital moments", "method": {"name": "r²SCAN with spin–orbit coupling, in the projected form, by second variation, summed by tetrahedra, without the spins' canting", "program": "dft", "known_error": "On 20 ferromagnetic metals in our tests, given their measured structures and orders, it had the measured easy direction for 16 and the anisotropy constant within a factor of two for 10, but another order can reverse its sign. r²SCAN has no unique form for spins that can tilt. On 60 random magnets with small cells, in the DFT code but with smearing, older PAW data and coarser k-meshes, the spin–orbit part in its multicollinear form, which we trust less, differed from the projected form's by a median of 21%, and had the other sign for 6."}, "notes": ["The anisotropy field is 2K/M, the magnetic hardness is √(K/μ₀M²), and the bound on the energy product is for a coercivity as large as that field.", "With so heavy an element, second variation can be a third off a self-consistent result.", "The anisotropy is for 0 K, and includes the dipolar energy. We haven't tested the orbital moments against measurements.", "An element's sites are numbered as they come in the structure.", "The remaining notes are on the crystal's structure and ground state.", "r²SCAN can give a metal moments that are too large, or that the real one lacks, and can choose the wrong order."], "structure": {"cell": {"a": 3.827, "b": 7.32, "c": 11.497}, "sites": [["Ni", "2a", 0, 0, 0], ["Ni", "4i", 0, 0, 0.3386], ["Ni", "4j", 0.5, 0, 0.1703], ["Ir", "2d", 0.5, 0, 0.5], ["Pt", "4h", 0, 0.2614, 0.5], ["Pt", "8l", 0, 0.2433, 0.1681]], "relaxed_in": "r²SCAN", "starting_structure": "a calculated one from the Alexandria database"}, "values": {"anisotropy_constant_MJ_per_m3": 1.93, "anisotropy_energy_meV_per_magnetic_atom": 0.32, "easy_axis": "c", "hard_axis": "a", "direction_is_clear_of_the_k_point_error": true, "anisotropy_field_T": 9.2, "magnetic_hardness_parameter": 2.96, "bound_on_the_energy_product_kJ_per_m3": 55, "spin_magnetisation_T": 0.53, "orbital_moments_μB": {"spins along c": {"Ni1": -0.015, "Ni2": 0.016, "Ni3": 0.014, "Ir": 0.093, "Pt1": 0.084, "Pt2": 0.1}, "spins along b": {"Ni1": 0.022, "Ni2": 0.021, "Ni3": 0.027, "Ir": 0.124, "Pt1": 0.077, "Pt2": 0.079}}}, "ground_state": {"method": "r²SCAN", "program": "dft", "energy_above_hull_meV_per_atom": 35, "magnetic_order": "ferromagnetic"}, "notes_on_the_results": {"notes": ["Spin–orbit coupling is added to the collinear state by second variation. In r²SCAN the spin moments within atomic spheres are Ni1 0.91, Ni2 0.92, Ni3 1.04, Ir 0.67, Pt1 0.35, Pt2 0.37 μB. The magnetic atoms are taken to be those of Ni1, Ni2, Ni3 and Ir.", "The easiest direction is c. Spins along b cost 0.324 meV per magnetic atom more, and along a, the hardest, 0.508. The barrier between the first two is K = 1.93 MJ/m³, to within about 0.11 from the k-points and how they are summed.", "In meV per magnetic atom, the energy along b less that along c is made of +0.359 from spin–orbit coupling in second variation with smearing, −0.036 from removing the smearing and +0.001 from the dipolar fields between the atoms (without a sample's shape). Half the change in each element's spin–orbit energy is Ni −0.256, Ir +0.636, Pt −0.132. That splits what two elements cause together equally between them, and would add up to the first part if second order were exact.", "Orbital moments are means over a site's atoms, projected on orthogonalised (Löwdin) atomic orbitals, in second variation, and positive where parallel to the atom's spin.", "The dipolar part is summed over the spin density of the run without spin–orbit coupling. It leaves out each atom's field on itself, taking an atom to be all the points that lie nearest to it.", "In its projected form, r²SCAN sees the spin density only along the direction that is being tested, so a tilt of the spins away from that direction has no exchange field. Symmetry lets the spins cant when they lie along some of these directions. The projected form leaves out the energy of that canting, which can exceed the whole anisotropy, and reverse its sign.", "The finest k-mesh has 10,125 points. The directions' energies are summed on it by tetrahedra, which have no smearing but converge more slowly with the k-mesh. The density, the spin and orbital moments and the elements' shares have a Gaussian smearing of 0.1 eV. The PAW data and the cutoff, of 627 eV, are the defaults of the DFT code."]}, "run_times": {"this_property": ["r²SCAN single point (12 atoms, 375 k-points, spin-polarised): 1.9 min on 8 vCPUs (Intel Xeon).", "NumPy and SciPy, dipolar sum over the spin density: 12 s on 8 vCPUs (Intel Xeon).", "r²SCAN single point with force-theorem magnetic anisotropy, continued from the converged state, 2 runs (12 atoms, 375 k-points, spin-polarised): 18 min (3,000-point k-mesh for the non-self-consistent bands) and 40 min (10,125-point k-mesh for the non-self-consistent bands) on 8 vCPUs (Intel Xeon).", "Together these used 8.0 vCPU-hours."]}}